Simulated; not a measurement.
{"formula": "LiCa3OsO6", "space_group": "R-3c", "property": "sound speeds, the Debye temperature, and rough estimates of the thermal conductivity", "method": {"name": "Christoffel's equation for sound, starting from the crystal as relaxed in PBE", "program": "dft", "run_in": "PBE", "by_quantity": ["Debye temperature, longitudinal speed of sound, transverse speed of sound: PBE, from the elastic constants"], "in_general": "The elastic constants, from strained cells in the ground state's own method, give the speeds and the Debye temperature. Cahill's model gives the conductivity of a glass, and Slack's formula a rough one for the crystal, with no scattering calculated and the anharmonicity guessed from Poisson's ratio. In our test on 51 measured crystals, with r²SCAN's elastic constants, Slack's was typically off by a factor of 2.6, either way. The ground state's own program gives the stresses. Our own scripts fit the elastic constants to them, and apply the published formulas."}, "structure": {"cell": {"a": 9.332, "c": 10.824}, "sites": [["Li", "6a", 0, 0, 0.25], ["Ca", "18e", 0.3524, 0, 0.25], ["Os", "6b", 0, 0, 0], ["O", "36f", 0.029, 0.1846, 0.3937]], "relaxed_in": "PBE", "starting_structure": "a measured one from the Crystallography Open Database"}, "values": {"longitudinal_sound_speed_of_a_polycrystal_in_km/s": 5.84, "shear_sound_speed_of_a_polycrystal_in_km/s": 3.28, "Debye_mean_of_the_sound_speeds_in_km/s": 3.63, "highest_sound_speed_in_any_direction_in_km/s": 6.3, "lowest_sound_speed_in_any_direction_in_km/s": 2.92, "acoustic_impedance_of_a_polycrystal_in_MRayl": 29.5, "Debye_temperature_from_the_elastic_constants_in_K": 468, "least_lattice_thermal_conductivity_at_300_K_by_Cahill's_model_in_W/(m_K)": 1.11, "lattice_thermal_conductivity_at_300_K_by_Slack's_formula_in_W/(m_K)": 4.7}, "notes_on_the_results": {"notes": ["Sound, from the elastic constants by the DFT code's PBE: in a polycrystal 5.84 km/s lengthwise and 3.28 in shear, from a bulk modulus of 99.7 GPa, a shear modulus of 54.2 GPa and a density of 5.05 g/cm³. Its acoustic impedance is 29.5 MRayl.", "The three waves' speeds in km/s are 5.73, 3.42 and 2.92 along a; 6.30, 3.40 and 3.40 along c. Over all directions they range from 2.92 to 6.30.", "Debye temperature: 468 K, from a mean speed of 3.63 km/s, which is over the single crystal's directions and weights the slowest waves most.", "Cahill's model gives 1.11 W/(m K) at 300 K for the conductivity that its lattice would have as a glass, which is roughly the least that it could have.", "Slack's formula gives 4.7 W/(m K) at 300 K, for 22 atoms in the primitive cell and a Grüneisen parameter of 1.60, which is only guessed from Poisson's ratio, 0.27. No scattering of phonons was calculated."]}, "run_times": {"this_calculation": ["PBE relaxation in a fixed cell for the elastic constants, 5 runs (22 atoms, 196 k-points, spin-polarised): from 33 s (2 steps) to 1.7 min (4 steps) on 16 vCPUs (Intel Xeon), summing to 6.5 min."]}}